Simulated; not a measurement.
{"formula": "HfZrFe10", "space_group": "Pmmm", "property": "Bader charges", "method": {"name": "r²SCAN, with Bader's analysis of the density", "program": "our DFT code", "known_error": "In our tests on over 100 crystals, our DFT code's and VASP's mean charges of an element differed by 0.01 e in the median, and by about 0.3 e at most, in perchlorates, where our DFT code's match a calculation with all the electrons."}, "notes": ["Sites are numbered by element in the order of the structure's list, and are given only where an element's atoms differ by 0.05 e or more.", "A Bader charge is not an oxidation state: in a salt it's usually smaller, and in an alloy it also counts how the atoms share the space.", "Our own script averages the atoms' charges, and gives any maximum of the density on a bond between two like atoms of a non-metal or metalloid to those atoms.", "Electrons between the atoms, as in an electride, count as an atom's unless the density has a maximum there.", "The values leave out spin–orbit coupling.", "The remaining notes are on the crystal's structure and ground state.", "r²SCAN puts the magnetic metals Cr, Fe and Co too low in energy beside many of their compounds, so one that has been made can seem unstable, most of all where that element is among its competing phases.", "r²SCAN can give a metal moments that are too large, or that the real one lacks, and can choose the wrong order."], "values": {"mean_charges_e": {"Hf": 1.61, "Zr": 1.61, "Fe": -0.32}, "charges_of_unlike_sites_e": {"Fe1": -0.27, "Fe2": -0.26, "Fe3": -0.41, "Fe4": -0.41, "Fe5": -0.26}, "mean_basin_volumes_Å3": {"Hf": 14.8, "Zr": 14.7, "Fe": 13.6}}, "structure": {"cell": {"a": 3.981, "b": 4.893, "c": 8.479}, "sites": [["Hf", "1a", 0, 0, 0], ["Zr", "1g", 0, 0.5, 0.5], ["Fe", "1d", 0.5, 0, 0.5], ["Fe", "1f", 0.5, 0.5, 0], ["Fe", "2q", 0, 0, 0.332], ["Fe", "2r", 0, 0.5, 0.1654], ["Fe", "4v", 0.5, 0.2491, 0.2483]], "relaxed_in": "r²SCAN", "starting_structure": "a calculated one from the Alexandria database"}, "ground_state": {"method": "r²SCAN", "program": "our DFT code", "energy_above_hull_meV_per_atom": 101, "magnetic_order": "ferrimagnetic"}, "run_times": {"this_property": ["Our DFT code, r²SCAN single point with Bader charges (12 atoms, 504 k-points, spin-polarised): 56 s on 16 vCPUs (Intel Xeon)."]}}